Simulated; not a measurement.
{"formula": "Sc2O2S", "space_group": "P-3m1", "property": "Seebeck coefficient against doping and temperature", "of": {"carriers": "holes"}, "method": {"name": "Boltzmann equation at a constant relaxation time, on HSE06's bands with spin–orbit coupling, as our own script fitted them to its levels and r²SCAN's", "program": "The DFT code and BoltzTraP2 26.3.1", "known_error": "In our only tests with gaps over 1 eV in r²SCAN, on three oxides and TiCoSb, whose gaps reach 2.2 eV, it fell short of all 14 measured coefficients, typically by a third."}, "notes": ["BoltzTraP2 interpolated the bands from 152 k-points that symmetry leaves distinct, and misses further points near the edges by about 1 meV.", "Each mass is that of one parabolic band with as many holes and the same conductivity or Seebeck coefficient.", "While one sign of carrier conducts, the coefficient depends on how the relaxation time changes with energy, and not on its length. The second set of values has scattering in proportion to the density of states, which in doped crystals missed measurements by more, nearly always falling short, and sometimes had the wrong sign.", "The highest power factor is sought among the dopings of 10¹⁷ to 10²¹ per cm³ that give the coefficient the carriers' own sign, and leave the Fermi level within 0.5 eV of the gap.", "Doping only moves the Fermi level in the static crystal's bands, which is crude at 10²¹ per cm³. Phonon drag and polarons are left out, and whether the crystal can be so doped or so heated isn't calculated.", "The remaining notes are on the crystal's structure and ground state.", "The gap in r²SCAN is typically 20 to 30% too narrow, by our tests."], "caution": "Some of these results are doubtful; see the notes after them.", "values": {"net_doping_per_cm3": [1e+18, 1e+19, 1e+20, 1e+21], "seebeck_coefficient_microvolt_per_K": {"300 K": [578, 382, 202, 57], "600 K": [675, 477, 282, 101], "900 K": [718, 520, 323, 132]}, "seebeck_coefficient_with_scattering_by_density_of_states_microvolt_per_K": {"300 K": [493, 300, 140, 49], "600 K": [621, 424, 238, 86], "900 K": [682, 484, 290, 114]}, "seebeck_coefficient_by_axis_microvolt_per_K": {"a": {"300 K": [579, 383, 203, 57], "600 K": [676, 478, 283, 101], "900 K": [719, 520, 323, 132]}, "c": {"300 K": [552, 356, 178, 50], "600 K": [651, 454, 260, 93], "900 K": [702, 504, 308, 128]}}, "conductivity_over_relaxation_time_1e18_per_ohm_m_s": {"300 K": [0.03, 0.3, 2.9, 30], "600 K": [0.029, 0.29, 2.9, 29], "900 K": [0.029, 0.29, 2.9, 28]}, "conductivity_over_relaxation_time_by_axis_1e18_per_ohm_m_s": {"a": {"300 K": [0.043, 0.43, 4.3, 44], "600 K": [0.043, 0.43, 4.3, 43], "900 K": [0.043, 0.43, 4.2, 41]}, "c": {"300 K": [0.0022, 0.022, 0.2, 1.5], "600 K": [0.0018, 0.018, 0.17, 1.4], "900 K": [0.0016, 0.016, 0.16, 1.4]}}, "fermi_level_below_the_valence_band_top_eV": {"300 K": [-0.1, -0.04, 0.03, 0.18], "600 K": [-0.27, -0.15, -0.02, 0.17], "900 K": [-0.45, -0.27, -0.09, 0.16]}, "conductivity_mass_in_electron_masses": {"300 K": [0.95, 0.95, 0.97, 0.95], "600 K": [0.96, 0.96, 0.96, 0.97], "900 K": [0.98, 0.98, 0.98, 1.0]}, "seebeck_mass_in_electron_masses": {"300 K": [1.9, 2.0, 2.1, 1.9], "600 K": [2.0, 2.0, 2.0, 1.8], "900 K": [1.9, 1.9, 1.9, 1.7]}, "highest_power_factor_over_relaxation_time_1e10_W_per_m_K2_s": {"300 K": 15, "600 K": 34, "900 K": 51}, "doping_at_that_power_factor_per_cm3": {"300 K": 3e+20, "600 K": 5e+20, "900 K": 7e+20}, "seebeck_coefficient_at_that_power_factor_microvolt_per_K": {"300 K": 124, "600 K": 156, "900 K": 166}, "gap_of_these_bands_eV": 3.16}, "structure": {"cell": {"a": 3.531, "c": 6.257}, "sites": [["Sc", "2d", "1/3", "2/3", 0.2866], ["O", "2d", "1/3", "2/3", 0.6294], ["S", "1a", 0, 0, 0]], "relaxed_in": "r²SCAN", "starting_structure": "a calculated one from the Alexandria database"}, "ground_state": {"method": "r²SCAN", "program": "dft", "energy_above_hull_meV_per_atom": 7, "magnetic_order": "none"}, "notes_on_the_results": {"notes": ["The bands are r²SCAN's, corrected by a fit to HSE06's own levels at 61 k-points. Near the edges the fit misses a point that is left out of it by about 1 meV, on average.", "The bands have a gap of 3.16 eV, against a gap of 2.34 eV in r²SCAN with spin–orbit coupling.", "Within 0.3 eV of their top, the valence bands have maxima at A (one valley) and at A (one valley, 0.07 eV lower). Valleys with a barrier of under 15 meV between them count as one.", "The values without an axis are for grains of all orientations side by side. It can conduct under 5% as well along c as it does at best, so the coefficient there is of little use.", "The remaining notes are on the crystal's structure and ground state.", "The crystal lies 7 meV per atom above another structure of this formula, a measured one (COD 1537470) in space group P6_3/mmc."]}, "run_times": {"this_property": ["r²SCAN+SOC single point with band energies, 4 runs (5 atoms, 196 k-points): from 5 s (bands at 1 k-point) to 14 s (bands at 76 k-points) on 4 vCPUs (AMD EPYC), summing to 36 s.", "r²SCAN+SOC single point with band energies (5 atoms, 196 k-points, bands at 97 k-points): 18 s on 16 vCPUs (Intel Xeon).", "Gaussian-process model of a hybrid's correction to the bands, 3 runs: 1 to 2 s each on 4 vCPUs (AMD EPYC), summing to 4 s.", "HSE06+SOC single point with band energies, 2 runs (5 atoms, 81 k-points, light settings): 38 s (bands at 28 k-points) and 42 s (bands at 20 k-points) on 16 vCPUs (Intel Xeon).", "BoltzTraP2, band interpolation and Boltzmann transport (5 atoms, 6 bands, 152 irreducible k-points): 7 s on 4 vCPUs (AMD EPYC).", "BoltzTraP2, band interpolation and search for valleys (5 atoms, 6 bands, 152 irreducible k-points): 4 s on 4 vCPUs (AMD EPYC).", "Together these used 30 vCPU-minutes."]}}